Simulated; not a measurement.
{"formula": "Bi4O4Se3", "space_group": "Amm2", "property": "surface energy and band edges", "of": {"face": "(0 1 1)", "terminations": ["2 Bi, with 2 O at 0.29 Å beneath it as cut", "2 Bi, with O at 0.29 Å beneath it as cut"]}, "method": {"name": "r²SCAN on a slab", "program": "dft"}, "notes": ["The cut breaks 12.1 Bi–Se (3.10 to 3.34 Å) and 6.9 Bi–O (2.25 to 2.39 Å) bonds per nm², for the two new faces together.", "The slab's two sides differ, so its energy and stress are their means, and any pair of numbers is in the order of the terminations.", "The slab is bare and stoichiometric. A learned potential (PET-OMat) chose its cut.", "The values leave out spin–orbit coupling.", "The remaining notes are on the crystal's structure and ground state.", "The ground state's two gaps alone don't show whether spin–orbit coupling has inverted the bands.", "Without spin–orbit coupling, the gap in r²SCAN of a compound of Pb, Bi or Po can be far wider than the real one, as it is in PbTe and Bi₂Te₃.", "With spin–orbit coupling a gap in r²SCAN is usually too narrow, unless the bands are inverted, so it needn't be nearer the real one than the gap without."], "caution": "Some of these results are doubtful; see the notes after them.", "structure": {"cell": {"a": 8.379, "b": 3.923, "c": 13.282}, "sites": [["Bi", "2a", 0, 0, 0], ["Bi", "2b", 0.5, 0, 0.0165], ["Bi", "4c", 0.2324, 0, 0.6879], ["O", "2a", 0, 0, 0.5824], ["O", "2b", 0.5, 0, 0.612], ["O", "4c", 0.2402, 0, 0.0848], ["Se", "2a", 0, 0, 0.2969], ["Se", "4c", 0.3542, 0, 0.3516]], "relaxed_in": "r²SCAN", "starting_structure": "a calculated one, made by putting other elements into a structure from the Materials Project or the Crystallography Open Database and relaxing it with the learned potential PET-OMat", "slab": {"atoms": 55, "thickness_A": 18.8, "surface_cell": {"a": 6.92, "b": 8.38, "gamma": 90.0}}}, "values": {"mean_surface_energy_J_per_m2": null, "ionisation_energy_eV": null, "electron_affinity_eV": null}, "ground_state": {"method": "r²SCAN", "program": "dft", "energy_above_hull_meV_per_atom": 49, "magnetic_order": "none"}, "notes_on_the_results": {"notes": ["As cut, the slab has an electric field inside, from a polar cut or from charge that passes between its sides, and it wasn't relaxed. Another termination of this face needn't have one. Such a field tilts a slab's levels, and makes its energy depend on its thickness. So its figures are unreliable, and none is given as a value."], "on_the_method": {"known_error": "None applies, since it gives no value."}}, "run_times": {"this_property": ["The learned potential PET-OMat, first guess at the structure, which DFT may not use (11 atoms): 10 s on 4 vCPUs (AMD EPYC).", "The learned potential PET-OMat, screening and relaxations of candidate slabs, 5 runs (at most 128 atoms): from 65 s (1 face) to 5.3 min (13 faces) on 16 vCPUs (AMD EPYC), summing to 10 min.", "r²SCAN single point, 34 runs: from 13 s (22 atoms, 120 k-points) to 5.8 min (110 atoms, 28 k-points, cell with vacuum) on 16 vCPUs (AMD EPYC), summing to 50 min.", "r²SCAN single point, 7 runs: from 35 s (11 atoms, 320 k-points) to 72 s (11 atoms, 208 k-points) on 4 vCPUs, summing to 5.5 min.", "r²SCAN relaxation in a fixed cell, 7 runs (cell with vacuum): from 39 s (22 atoms, 18 k-points, 8 steps) to 8.4 min (110 atoms, 6 k-points, 13 steps) on 16 vCPUs (AMD EPYC), summing to 17 min.", "r²SCAN single point with band energies, 3 runs (cell with vacuum): from 62 s (33 atoms, 24 k-points, bands at 24 k-points) to 6.3 min (110 atoms, 12 k-points, bands at 17 k-points) on 16 vCPUs (AMD EPYC), summing to 8.5 min.", "r²SCAN single point with band energies, 2 runs (11 atoms, bands at 1 k-point): 23 s (96 k-points) and 25 s (80 k-points) on 4 vCPUs (AMD EPYC).", "HSE06 single point with band energies (11 atoms, 80 k-points, bands at 5 k-points): 1.8 min on 16 vCPUs (AMD EPYC).", "HSE06 single point, 2 runs (22 atoms, 10 k-points, cell with vacuum): 10 to 12 min each on 16 vCPUs (AMD EPYC).", "Together these used 30 vCPU-hours.", "These runs were for 11 cuts of its faces together."]}}